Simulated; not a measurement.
{"formula": "CaCuO2", "space_group": "Cmmm", "property": "magnetic ground state among collinear orders", "method": {"name": "r²SCAN", "program": "dft", "known_error": "On oxides and halides that come out as metals without a U in our tests, it told rightly whether a magnet has a net moment or is an antiferromagnet in 25 of 44, and gave moments to 32 of 38 that have no magnetic order. Its competing phases and elements may have used one too. Put on one zero, their energies agreed within 0.13 meV per atom in nine of ten, but about one magnetic run in fifty ended in another state."}, "notes": ["The moments are spins alone, and a site's is that within a sphere whose radius is about 0.4 of its atom's shortest bond.", "A label such as Cu1 counts that element's sites, in the structure's order.", "Without a U, r²SCAN can turn an insulating oxide or halide with moments into a metal.", "r²SCAN can give a metal moments that are too large, or that the real one lacks, and can choose the wrong order."], "caution": "Some of these results are doubtful; see the notes after them.", "structure": {"cell": {"a": 6.677, "b": 9.257, "c": 3.106}, "sites": [["Ca", "4e", 0.25, 0.25, 0], ["Cu", "2c", 0.5, 0, 0.5], ["Cu", "2d", 0, 0, 0.5], ["O", "4g", 0.1856, 0, 0], ["O", "4j", 0, 0.2992, 0.5]], "relaxed_in": "r²SCAN", "starting_structure": "a calculated one from the Materials Project"}, "values": {"magnetic_order": "antiferromagnetic", "kind_of_order_is_decided_in_this_method": true, "net_moment_μB_per_formula_unit": 0.0, "site_moments_μB": {"Cu1": [0.39, -0.39], "Cu2": [0.4, -0.4], "O1": [0.06, -0.06]}, "list_of_orders": [{"order": "the ground state's order (spins opposed in none of the Cu1–Cu1 pairs at 3.11 Å, none of the Cu2–Cu2 pairs at 3.11 Å, all of the Cu1–Cu2 pairs at 3.34 Å and none at 4.63 Å)", "energy_meV_per_magnetic_atom": -2.0}, {"order": "spins opposed in none of the Cu1–Cu1 pairs at 3.11 Å, none of the Cu2–Cu2 pairs at 3.11 Å, all of the Cu1–Cu2 pairs at 3.34 Å and half at 4.63 Å", "energy_meV_per_magnetic_atom": -1.8}, {"order": "spins opposed in none of the Cu1–Cu1 pairs at 3.11 Å, none of the Cu2–Cu2 pairs at 3.11 Å, all of the Cu1–Cu2 pairs at 3.34 Å and all at 4.63 Å", "energy_meV_per_magnetic_atom": 0}, {"order": "spins opposed in all of the Cu1–Cu1 pairs at 3.11 Å, all of the Cu2–Cu2 pairs at 3.11 Å, none of the Cu1–Cu2 pairs at 3.34 Å and none at 4.63 Å", "energy_meV_per_magnetic_atom": 1.5}]}, "ground_state": {"method": "r²SCAN", "program": "dft", "energy_above_hull_meV_per_atom": 102}, "notes_on_the_results": {"notes": ["By their coarse meshes of k-points, the list's energies can be several meV off.", "Another structure of this formula, one from the Materials Project in space group P4/mmm, lies 94 meV per atom below the crystal.", "Spins are parallel out to 3.11 Å, and opposed in all of the Cu1–Cu2 pairs at 3.34 Å and in all at 4.56 Å. The spins form alternating (100) layers, 3.3 Å apart.", "This is the lowest state found from 12 collinear starts. The list's distances and energies, per Cu, are from rougher runs with fewer k-points, on the structure relaxed from parallel spins. With the full k-points, and relaxed only where that promised a gain, this state lies 2.7 meV per Cu below the state that parallel spins led to. Relaxing this order promised next to no gain, so its structure is the one to which the parallel start relaxed. Some spins of a parallel start turned over by themselves, so there is no relaxed parallel state to compare with. The list leaves out further states, from +3.8 up."]}}